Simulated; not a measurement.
{"formula": "KEu2TaO6", "space_group": "C2/m", "property": "electric field gradients and quadrupole couplings", "method": {"name": "r²SCAN", "program": "dft", "known_error": "In our tests on 74 crystals, none a known magnet or with a U, 83 quadrupole couplings lay typically 10% from the measured ones, but small ones can be far off, and in four salts with nearly degenerate d orbitals Fe's Mössbauer splittings were mostly 1.6 to 3 times too large."}, "notes": ["The gradients are for atoms at rest. Vzz is the tensor's principal value of largest size. A coupling is the size of eQVzz/h, for the isotope's tabulated quadrupole moment Q (Stone, IAEA, INDC(NDS)-0833, 2021). A site's number counts its element's sites in the structure's order.", "Spin–orbit coupling is left out, which can move the gradients at and beside Eu and Ta. In our tests it moved some heavy elements' by next to nothing, and Bi's in Bi₂Se₃ by over half.", "The gradients are those of the magnetic state, whose order, uneven filling of the orbitals or slight distortion can give a site a gradient or an asymmetry that the structure's symmetry forbids. Where it makes a site's atoms differ, the largest is given. An NQR line leaves out the hyperfine field of that order, which would split it.", "The remaining notes are on the crystal's structure and ground state.", "r²SCAN puts Eu's filled 4f levels too high, which narrows the gap of a compound of divalent Eu or closes it, and its volume can be 5% too small. It also binds trivalent Eu too weakly, by about 0.6 eV for each Eu atom beyond its usual error, in our test against measurement.", "Beside the open 4f shell of trivalent Ce, Eu or Yb, the gap in r²SCAN usually opens at the 4f levels, and was 4 to 8 times too narrow in our tests on five oxides.", "r²SCAN can choose the wrong magnetic order, or give one to a crystal that really has none."], "caution": "Some of these results are doubtful; see the notes after them.", "values": {"sites": {"K": {"Vzz_1e21_V_per_m2": 2.56, "asymmetry": 0.55, "Vzz_axis": "at 75° to its shortest bond (to O)", "isotope": "39K", "quadrupole_coupling_size_MHz": 3.74, "highest_NQR_line_MHz": 1.96}, "Eu1": {"Vzz_1e21_V_per_m2": null}, "Eu2": {"Vzz_1e21_V_per_m2": null}, "Ta": {"Vzz_1e21_V_per_m2": 21.9, "asymmetry": 0.03, "isotope": "181Ta", "quadrupole_coupling_size_MHz": 1676, "highest_NQR_line_MHz": 359}, "O1": {"Vzz_1e21_V_per_m2": 0.85, "asymmetry": 0.65, "isotope": "17O", "quadrupole_coupling_size_MHz": 0.526, "highest_NQR_line_MHz": 0.147}, "O2": {"Vzz_1e21_V_per_m2": -1.43, "asymmetry": 0.66, "isotope": "17O", "quadrupole_coupling_size_MHz": 0.885, "highest_NQR_line_MHz": 0.248}, "O3": {"Vzz_1e21_V_per_m2": 1.58, "asymmetry": 0.75, "isotope": "17O", "quadrupole_coupling_size_MHz": 0.975, "highest_NQR_line_MHz": 0.269}, "O4": {"Vzz_1e21_V_per_m2": -1.81, "asymmetry": 0.72, "isotope": "17O", "quadrupole_coupling_size_MHz": 1.12, "highest_NQR_line_MHz": 0.31}}}, "structure": {"cell": {"a": 12.433, "b": 5.634, "c": 8.64, "beta": 105.73}, "sites": [["K", "4i", 0.1153, 0, 0.4775], ["Eu", "4i", 0.1291, 0, 0.9299], ["Eu", "4i", 0.4121, 0, 0.7972], ["Ta", "4i", 0.3407, 0, 0.2952], ["O", "4g", 0, 0.2501, 0], ["O", "4i", 0.3268, 0, 0.5017], ["O", "8j", 0.0472, 0.2657, 0.7109], ["O", "8j", 0.2348, 0.2361, 0.1662]], "relaxed_in": "r²SCAN", "starting_structure": "a guess, made by putting other elements into another crystal's structure, and relaxing or resizing it with learned potentials"}, "ground_state": {"method": "r²SCAN", "program": "dft", "energy_above_hull_meV_per_atom": 2, "magnetic_order": "ferromagnetic", "kind_of_order_is_decided_in_this_method": false}, "notes_on_the_results": {"notes": ["In 10²¹ V/m², Vzz comes out as −2.04 (asymmetry 0.88) at Eu1 and +4.77 (asymmetry 0.70) at Eu2. That isn't given as a value, since the f shell isn't half full, and this calculation can't be relied on for which of its orbitals are filled.", "Where the asymmetry is near 1, Vzz's sign and axis say little.", "The remaining notes are on the crystal's structure and ground state.", "Its Eu has a moment of about 6 μB, which marks it as trivalent, or nearly so. The real trivalent ion has no moment in its ground state, since its orbital moment, which is left out here, cancels its spin. r²SCAN also puts its one empty majority-spin 4f level at or just above the Fermi level, which closes any real gap or makes it far too narrow.", "The magnetic order is undecided, since the lowest states are too close to rank with confidence."]}, "run_times": {"this_property": ["r²SCAN single point with electric field gradients (20 atoms, 162 k-points, spin-polarised): 2.6 min on 16 vCPUs (Intel Xeon)."]}}